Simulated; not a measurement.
{"material": "Os(0001) on Ni₂Si(210) (Co₂Si structure)", "family": "metal films on silicides and a germanide", "design": {"metal": "Os(0001)", "substrate": "Ni2Si(210)"}, "interface": "Os(0001) on Ni₂Si(210) (Co₂Si structure)", "metal_structure": "hcp", "model": "A clean film on a clean face, at 0 K. It is strained to a common cell with at least six of its atoms to a layer, and never to a smaller one or a multiple of that, even where the two lattices match, so it usually meets the face at many different sites. The work of adhesion is the work to part them, or twice the metal's surface energy if that is less. The contact angle follows from it by the Young–Dupré equation.", "method": "r²SCAN+rVV10 with PAW at 450 eV, in the DFT code. The learned potential PET-MAD searched for the face's reconstruction and the film's placing, and DFT relaxed the lowest that it found, with the ceramic's lower half held and the film's outer layers rigid. There is no dipole correction. Each material's crystal and surface energy, and an insulator's band edges, were calculated once beforehand, and aren't among this design's timed runs.", "check_against_measurements": {"summary": "No measurement of wetting was found for these crystals, so the values are unchecked. On insulating oxides and halides, the same method's changes were 0.73 J/m² off, against 0.84 for predicting none.", "properties": {}}, "work_of_adhesion_J_per_m2": 4.67, "work_to_part_J_per_m2": 4.67, "work_to_part_before_sides_relax_J_per_m2": 4.95, "work_to_part_by_PET_MAD_J_per_m2": 3.83, "given_back_as_sides_relax_J_per_m2": {"film": 0.11, "ceramic": 0.18}, "contact_angle_degrees": 74, "metal_surface_energy_J_per_m2": 3.64, "ceramic_surface_energy_mean_of_both_faces_J_per_m2": 2.19, "first_layer_above_highest_ceramic_atom_angstrom": 1.91, "first_layer_to_nearest_ceramic_atom": {"Os–Si": {"least_angstrom": 2.33, "mean_angstrom": 2.65, "film_atoms": 19, "film_atoms_near_the_least": 11, "near_means_within_angstrom": 0.35}, "Os–Ni": {"least_angstrom": 2.4, "mean_angstrom": 2.58, "film_atoms": 19, "film_atoms_near_the_least": 19, "near_means_within_angstrom": 0.35}}, "in_the_top_angstrom_of_a_cell_of_the_bare_face": "4 Si and 8 Ni", "area_angstrom2": 124.1, "film_principal_strains": [0.0658, -0.0507], "angle_as_laid_between_film_shortest_in_plane_bond_and_face_shortest_repeat_degrees": 19.9, "k_mesh": [4, 2, 1], "crystals": ["Ni₂Si is indexed in Pnma, with a = 4.908 Å, b = 3.693 Å, c = 6.997 Å, as DFT relaxed it. It started from the Crystallography Open Database's entry 2310985, which PET-MAD relaxed first."], "structure_relaxed_by_PET_MAD": {"cell_angstrom": [[0.0, 6.997, 0.0], [-17.737, 0.0, 0.0], [0.0, 0.0, 28.269]], "elements": ["Si", "Si", "Si", "Si", "Ni", "Ni", "Ni", "Ni", "Ni", "Ni", "Ni", "Ni", "Ni", "Ni", "Ni", "Ni", "Ni", "Ni", "Ni", "Ni", "Si", "Si", "Si", "Si", "Si", "Si", "Si", "Si", "Ni", "Ni", "Ni", "Ni", "Ni", "Ni", "Ni", "Ni", "Ni", "Ni", "Ni", "Ni", "Ni", "Ni", "Ni", "Ni", "Si", "Si", "Si", "Si", "Si", "Si", "Si", "Si", "Ni", "Ni", "Ni", "Ni", "Ni", "Ni", "Ni", "Ni", "Ni", "Ni", "Ni", "Ni", "Ni", "Ni", "Ni", "Ni", "Si", "Si", "Si", "Si", "Si", "Si", "Si", "Si", "Ni", "Ni", "Ni", "Ni", "Ni", "Ni", "Ni", "Ni", "Ni", "Ni", "Ni", "Ni", "Ni", "Ni", "Ni", "Ni", "Si", "Si", "Si", "Si", "Si", "Si", "Si", "Si", "Ni", "Ni", "Ni", "Ni", "Ni", "Ni", "Ni", "Ni", "Ni", "Ni", "Ni", "Ni", "Ni", "Ni", "Ni", "Ni", "Si", "Si", "Si", "Si", "Os", "Os", "Os", "Os", "Os", "Os", "Os", "Os", "Os", "Os", "Os", "Os", "Os", "Os", "Os", "Os", "Os", "Os", "Os", "Os", "Os", "Os", "Os", "Os", "Os", "Os", "Os", "Os", "Os", "Os", "Os", "Os", "Os", "Os", "Os", "Os", "Os", "Os", "Os", "Os", "Os", "Os", "Os", "Os", "Os", "Os", "Os", "Os", "Os", "Os", "Os", "Os", "Os", "Os", "Os", "Os", "Os", "Os", "Os", "Os", "Os", "Os", "Os", "Os", "Os", "Os", "Os", "Os", "Os", "Os", "Os", "Os", "Os", "Os", "Os", "Os"], "positions_angstrom": [[-1.596, 4.337, 5.5], [-10.465, 4.337, 5.5], [-6.028, 6.163, 5.505], [-14.896, 6.163, 5.505], [-3.772, 5.594, 5.677], [-12.64, 5.594, 5.677], [-8.207, 4.902, 5.678], [-17.076, 4.902, 5.678], [-5.788, 3.937, 5.796], [-14.657, 3.937, 5.796], [-1.353, 6.564, 5.795], [-10.222, 6.564, 5.795], [-3.391, 3.1, 6.119], [-12.26, 3.1, 6.119], [-7.825, 0.4, 6.119], [-16.694, 0.4, 6.119], [-5.504, 1.392, 6.186], [-14.372, 1.392, 6.186], [-1.068, 2.112, 6.185], [-9.936, 2.112, 6.185], [-3.207, 0.841, 6.126], [-12.076, 0.841, 6.126], [-7.64, 2.659, 6.125], [-16.509, 2.659, 6.125], [-4.586, 4.32, 7.607], [-13.454, 4.32, 7.607], [-0.152, 6.175, 7.606], [-9.021, 6.175, 7.606], [-2.364, 4.958, 7.647], [-11.232, 4.958, 7.647], [-6.799, 5.538, 7.648], [-15.668, 5.538, 7.648], [-0.03, 3.887, 7.784], [-8.898, 3.887, 7.784], [-4.464, 6.609, 7.783], [-13.333, 6.609, 7.783], [-6.468, 3.054, 8.124], [-15.336, 3.054, 8.124], [-2.033, 0.445, 8.124], [-10.902, 0.445, 8.124], [-8.604, 1.446, 8.273], [-17.473, 1.446, 8.273], [-4.169, 2.053, 8.274], [-13.038, 2.053, 8.274], [-6.369, 0.784, 8.234], [-15.237, 0.784, 8.234], [-1.935, 2.716, 8.233], [-10.803, 2.716, 8.233], [-7.666, 4.295, 9.642], [-16.535, 4.295, 9.642], [-3.232, 6.2, 9.642], [-12.101, 6.2, 9.642], [-5.446, 4.945, 9.647], [-14.315, 4.945, 9.647], [-1.012, 5.55, 9.647], [-9.88, 5.55, 9.647], [-3.131, 3.918, 9.795], [-12.0, 3.918, 9.795], [-7.565, 6.577, 9.795], [-16.434, 6.577, 9.795], [-0.69, 3.084, 10.151], [-9.564, 3.092, 10.171], [-5.127, 0.417, 10.186], [-13.997, 0.405, 10.156], [-2.829, 1.47, 10.272], [-11.694, 1.469, 10.274], [-7.276, 2.031, 10.312], [-16.111, 2.024, 10.26], [-0.611, 0.788, 10.262], [-9.484, 0.778, 10.293], [-5.081, 2.723, 10.256], [-13.912, 2.714, 10.296], [-6.33, 6.272, 11.785], [-15.181, 6.143, 11.743], [-1.885, 4.292, 11.769], [-10.768, 4.27, 11.782], [-4.097, 5.618, 11.842], [-12.932, 5.465, 11.621], [-8.548, 5.018, 11.71], [-17.404, 4.887, 11.715], [-6.243, 3.999, 11.842], [-15.089, 3.894, 11.908], [-1.794, 6.551, 11.788], [-10.635, 6.532, 11.875], [-3.809, 3.162, 12.068], [-12.706, 3.078, 12.234], [-8.248, 0.444, 12.243], [-17.102, 0.3, 12.139], [-1.489, 2.007, 12.249], [-10.402, 2.021, 12.28], [-5.929, 1.544, 12.334], [-14.825, 1.419, 12.276], [-3.733, 0.886, 12.313], [-12.583, 0.75, 12.25], [-8.202, 2.789, 12.293], [-17.015, 2.613, 12.254], [-0.643, 5.946, 13.794], [-9.428, 6.255, 13.987], [-5.051, 4.52, 13.831], [-14.013, 4.199, 14.038], [-7.24, 5.597, 13.853], [-16.105, 5.409, 13.885], [-2.746, 4.579, 14.007], [-11.802, 4.934, 13.818], [-0.39, 3.711, 13.911], [-9.45, 4.011, 13.918], [-4.97, 6.788, 14.058], [-13.773, 6.445, 13.702], [-6.945, 3.191, 14.137], [-15.86, 2.856, 14.191], [-2.59, 0.073, 14.072], [-11.346, 0.375, 14.126], [-4.446, 2.355, 14.208], [-13.486, 1.88, 14.283], [-0.18, 1.138, 14.226], [-9.076, 1.635, 14.258], [-2.148, 2.303, 14.351], [-11.388, 2.72, 14.266], [-6.929, 0.882, 14.283], [-15.583, 0.599, 14.31], [-2.901, 3.248, 16.354], [-1.834, 0.669, 16.354], [-0.966, 5.038, 16.22], [-5.58, 3.912, 16.3], [-4.635, 1.309, 16.37], [-3.721, 5.789, 16.246], [-8.373, 4.674, 16.259], [-7.473, 2.102, 16.343], [-6.489, -0.52, 16.281], [-10.166, 2.826, 16.324], [-9.336, 0.261, 16.346], [-13.008, 3.563, 16.226], [-12.114, 1.015, 16.365], [-11.174, 5.455, 16.274], [-15.812, 4.323, 16.307], [-14.941, 1.77, 16.372], [-13.979, 6.178, 16.287], [-17.672, 2.502, 16.313], [-16.832, -0.139, 16.254], [-4.048, 4.282, 18.464], [-3.091, 1.675, 18.445], [-2.144, 6.089, 18.416], [-6.808, 4.976, 18.434], [-5.866, 2.4, 18.442], [-4.947, -0.188, 18.463], [-9.606, 5.711, 18.433], [-8.666, 3.16, 18.47], [-7.728, 0.545, 18.437], [-11.483, 3.9, 18.422], [-10.543, 1.315, 18.452], [-14.253, 4.628, 18.416], [-13.353, 2.063, 18.456], [-12.402, -0.537, 18.408], [-17.112, 5.361, 18.414], [-16.154, 2.806, 18.456], [-15.237, 0.199, 18.413], [-1.224, 3.527, 18.416], [-17.986, 0.942, 18.444], [-2.769, 3.177, 20.614], [-1.836, 0.6, 20.614], [-0.902, 5.019, 20.614], [-5.57, 3.914, 20.614], [-4.636, 1.336, 20.614], [-3.702, 5.755, 20.614], [-8.37, 4.65, 20.614], [-7.437, 2.073, 20.614], [-6.503, -0.505, 20.614], [-10.237, 2.809, 20.614], [-9.304, 0.231, 20.614], [-13.038, 3.546, 20.614], [-12.104, 0.968, 20.614], [-11.171, 5.387, 20.614], [-15.838, 4.282, 20.614], [-14.905, 1.704, 20.614], [-13.971, 6.123, 20.614], [-17.706, 2.441, 20.614], [-16.772, -0.137, 20.614], [-4.014, 4.282, 22.769], [-3.08, 1.704, 22.769], [-2.147, 6.123, 22.769], [-6.814, 5.019, 22.769], [-5.881, 2.441, 22.769], [-4.947, -0.137, 22.769], [-9.615, 5.755, 22.769], [-8.681, 3.177, 22.769], [-7.748, 0.6, 22.769], [-11.482, 3.914, 22.769], [-10.548, 1.336, 22.769], [-14.283, 4.65, 22.769], [-13.349, 2.073, 22.769], [-12.416, -0.505, 22.769], [-17.083, 5.387, 22.769], [-16.15, 2.809, 22.769], [-15.216, 0.232, 22.769], [-1.213, 3.546, 22.769], [-18.017, 0.968, 22.769]]}, "structure_relaxed_by_DFT": {"cell_angstrom": [[0.0, 6.997, 0.0], [-17.737, 0.0, 0.0], [0.0, 0.0, 28.269]], "elements": ["Si", "Si", "Si", "Si", "Ni", "Ni", "Ni", "Ni", "Ni", "Ni", "Ni", "Ni", "Ni", "Ni", "Ni", "Ni", "Ni", "Ni", "Ni", "Ni", "Si", "Si", "Si", "Si", "Si", "Si", "Si", "Si", "Ni", "Ni", "Ni", "Ni", "Ni", "Ni", "Ni", "Ni", "Ni", "Ni", "Ni", "Ni", "Ni", "Ni", "Ni", "Ni", "Si", "Si", "Si", "Si", "Si", "Si", "Si", "Si", "Ni", "Ni", "Ni", "Ni", "Ni", "Ni", "Ni", "Ni", "Ni", "Ni", "Ni", "Ni", "Ni", "Ni", "Ni", "Ni", "Si", "Si", "Si", "Si", "Si", "Si", "Si", "Si", "Ni", "Ni", "Ni", "Ni", "Ni", "Ni", "Ni", "Ni", "Ni", "Ni", "Ni", "Ni", "Ni", "Ni", "Ni", "Ni", "Si", "Si", "Si", "Si", "Si", "Si", "Si", "Si", "Ni", "Ni", "Ni", "Ni", "Ni", "Ni", "Ni", "Ni", "Ni", "Ni", "Ni", "Ni", "Ni", "Ni", "Ni", "Ni", "Si", "Si", "Si", "Si", "Os", "Os", "Os", "Os", "Os", "Os", "Os", "Os", "Os", "Os", "Os", "Os", "Os", "Os", "Os", "Os", "Os", "Os", "Os", "Os", "Os", "Os", "Os", "Os", "Os", "Os", "Os", "Os", "Os", "Os", "Os", "Os", "Os", "Os", "Os", "Os", "Os", "Os", "Os", "Os", "Os", "Os", "Os", "Os", "Os", "Os", "Os", "Os", "Os", "Os", "Os", "Os", "Os", "Os", "Os", "Os", "Os", "Os", "Os", "Os", "Os", "Os", "Os", "Os", "Os", "Os", "Os", "Os", "Os", "Os", "Os", "Os", "Os", "Os", "Os", "Os"], "positions_angstrom": [[-1.596, 4.337, 5.5], [-10.465, 4.337, 5.5], [-6.028, 6.163, 5.505], [-14.896, 6.163, 5.505], [-3.772, 5.594, 5.677], [-12.64, 5.594, 5.677], [-8.207, 4.902, 5.678], [-17.076, 4.902, 5.678], [-5.788, 3.937, 5.796], [-14.657, 3.937, 5.796], [-1.353, 6.564, 5.795], [-10.222, 6.564, 5.795], [-3.391, 3.1, 6.119], [-12.26, 3.1, 6.119], [-7.825, 0.4, 6.119], [-16.694, 0.4, 6.119], [-5.504, 1.392, 6.186], [-14.372, 1.392, 6.186], [-1.068, 2.112, 6.185], [-9.936, 2.112, 6.185], [-3.207, 0.841, 6.126], [-12.076, 0.841, 6.126], [-7.64, 2.659, 6.125], [-16.509, 2.659, 6.125], [-4.586, 4.32, 7.607], [-13.454, 4.32, 7.607], [-0.152, 6.175, 7.606], [-9.021, 6.175, 7.606], [-2.364, 4.958, 7.647], [-11.232, 4.958, 7.647], [-6.799, 5.538, 7.648], [-15.668, 5.538, 7.648], [-0.03, 3.887, 7.784], [-8.898, 3.887, 7.784], [-4.464, 6.609, 7.783], [-13.333, 6.609, 7.783], [-6.468, 3.054, 8.124], [-15.336, 3.054, 8.124], [-2.033, 0.445, 8.124], [-10.902, 0.445, 8.124], [-8.604, 1.446, 8.273], [-17.473, 1.446, 8.273], [-4.169, 2.053, 8.274], [-13.038, 2.053, 8.274], [-6.369, 0.784, 8.234], [-15.237, 0.784, 8.234], [-1.935, 2.716, 8.233], [-10.803, 2.716, 8.233], [-7.666, 4.295, 9.642], [-16.535, 4.295, 9.642], [-3.232, 6.2, 9.642], [-12.101, 6.2, 9.642], [-5.446, 4.945, 9.647], [-14.315, 4.945, 9.647], [-1.012, 5.55, 9.647], [-9.88, 5.55, 9.647], [-3.131, 3.918, 9.795], [-12.0, 3.918, 9.795], [-7.565, 6.577, 9.795], [-16.434, 6.577, 9.795], [-0.682, 3.078, 10.132], [-9.551, 3.084, 10.143], [-5.118, 0.421, 10.163], [-13.984, 0.414, 10.131], [-2.807, 1.444, 10.264], [-11.665, 1.444, 10.258], [-7.246, 2.051, 10.297], [-16.088, 2.05, 10.249], [-0.572, 0.797, 10.29], [-9.443, 0.786, 10.329], [-5.043, 2.715, 10.278], [-13.876, 2.707, 10.326], [-6.325, 6.228, 11.717], [-15.155, 6.13, 11.696], [-1.882, 4.313, 11.729], [-10.762, 4.29, 11.721], [-4.07, 5.621, 11.818], [-12.901, 5.512, 11.609], [-8.518, 4.962, 11.701], [-17.388, 4.848, 11.708], [-6.196, 3.97, 11.85], [-15.053, 3.897, 11.926], [-1.76, 6.567, 11.797], [-10.585, 6.531, 11.896], [-3.779, 3.156, 12.062], [-12.677, 3.112, 12.226], [-8.216, 0.412, 12.234], [-17.059, 0.26, 12.127], [-1.46, 2.05, 12.234], [-10.366, 2.057, 12.25], [-5.897, 1.493, 12.314], [-14.788, 1.395, 12.246], [-3.678, 0.896, 12.329], [-12.512, 0.799, 12.27], [-8.139, 2.741, 12.294], [-16.965, 2.572, 12.269], [-0.602, 5.936, 13.816], [-9.392, 6.194, 14.036], [-5.011, 4.518, 13.865], [-14.005, 4.244, 14.076], [-7.187, 5.607, 13.786], [-16.058, 5.446, 13.834], [-2.699, 4.573, 13.978], [-11.756, 4.914, 13.784], [-0.342, 3.713, 13.893], [-9.422, 3.964, 13.869], [-4.931, 6.78, 13.994], [-13.714, 6.464, 13.669], [-6.939, 3.201, 14.14], [-15.82, 2.861, 14.164], [-2.567, 0.038, 14.066], [-11.288, 0.356, 14.124], [-4.425, 2.349, 14.176], [-13.468, 1.895, 14.246], [-0.133, 1.133, 14.168], [-9.035, 1.607, 14.219], [-2.092, 2.287, 14.355], [-11.362, 2.686, 14.247], [-6.857, 0.892, 14.295], [-15.529, 0.607, 14.293], [-2.93, 3.25, 16.309], [-1.843, 0.66, 16.322], [-0.965, 5.019, 16.188], [-5.598, 3.889, 16.265], [-4.627, 1.29, 16.326], [-3.726, 5.772, 16.196], [-8.343, 4.656, 16.196], [-7.51, 2.108, 16.315], [-6.465, -0.536, 16.248], [-10.156, 2.806, 16.28], [-9.37, 0.266, 16.308], [-13.001, 3.549, 16.202], [-12.118, 1.0, 16.323], [-11.196, 5.453, 16.235], [-15.848, 4.31, 16.267], [-14.949, 1.771, 16.336], [-13.977, 6.157, 16.226], [-17.671, 2.486, 16.264], [-16.826, -0.147, 16.215], [-4.055, 4.275, 18.416], [-3.106, 1.675, 18.383], [-2.169, 6.087, 18.361], [-6.819, 4.975, 18.388], [-5.876, 2.396, 18.39], [-4.948, -0.192, 18.416], [-9.605, 5.699, 18.37], [-8.686, 3.154, 18.42], [-7.747, 0.542, 18.38], [-11.483, 3.895, 18.377], [-10.566, 1.31, 18.402], [-14.278, 4.621, 18.357], [-13.356, 2.051, 18.402], [-12.427, -0.54, 18.346], [-17.112, 5.361, 18.361], [-16.173, 2.797, 18.403], [-15.242, 0.193, 18.354], [-1.226, 3.52, 18.366], [-18.006, 0.938, 18.393], [-2.783, 3.181, 20.51], [-1.85, 0.603, 20.51], [-0.916, 5.022, 20.51], [-5.584, 3.918, 20.51], [-4.65, 1.34, 20.51], [-3.717, 5.759, 20.51], [-8.385, 4.654, 20.51], [-7.451, 2.076, 20.51], [-6.518, -0.501, 20.51], [-10.252, 2.813, 20.51], [-9.318, 0.235, 20.51], [-13.052, 3.549, 20.51], [-12.119, 0.972, 20.51], [-11.185, 5.391, 20.51], [-15.853, 4.286, 20.51], [-14.919, 1.708, 20.51], [-13.986, 6.127, 20.51], [-17.72, 2.445, 20.51], [-16.786, -0.133, 20.51], [-4.028, 4.286, 22.665], [-3.095, 1.708, 22.665], [-2.161, 6.127, 22.665], [-6.829, 5.022, 22.665], [-5.895, 2.445, 22.665], [-4.962, -0.133, 22.665], [-9.629, 5.759, 22.665], [-8.696, 3.181, 22.665], [-7.762, 0.603, 22.665], [-11.496, 3.918, 22.665], [-10.563, 1.34, 22.665], [-14.297, 4.654, 22.665], [-13.363, 2.076, 22.665], [-12.43, -0.501, 22.665], [-17.098, 5.391, 22.665], [-16.164, 2.813, 22.665], [-15.23, 0.235, 22.665], [-1.228, 3.549, 22.665], [-18.031, 0.972, 22.665]]}, "notes_on_the_results": {"warnings": ["The ceramic itself would cleave for less than the work of adhesion, at 4.37 J/m²."]}, "run_times": ["search of a film's placings with PET-MAD (196 atoms): 162 s on 16 vCPUs (AMD EPYC).", "r²SCAN+rVV10 relaxation of a slab (196 atoms): 336 s on 60 vCPUs (AMD EPYC).", "r²SCAN+rVV10 relaxation of a slab, 4 runs (76 to 120 atoms): 59 to 934 s each on 16 vCPUs (AMD EPYC)."]}